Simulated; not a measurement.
{"formula": "C2H2N10Rb2", "space_group": "P2_1/c", "property": "spin–orbit splittings at the band edges", "method": {"name": "r²SCAN with spin–orbit coupling", "program": "dft", "known_error": "In our tests on 11 semiconductors with no atom heavier than tellurium, r²SCAN's split-off energies were typically 5% under the measured ones (in Carrier and Wei, arXiv:cond-mat/0403409), while its gaps are usually too narrow, and its spin splittings have had only one test against measurement (Sakano et al., arXiv:1205.3005)."}, "notes": ["The bands, and so the gap, were made self-consistent with spin–orbit coupling, with no atom moved.", "The crystal has an inversion, which with time reversal keeps every level twofold, so no band's spins are split.", "Coordinates of k are in the reciprocal axes of the conventional cell.", "The remaining notes are on the crystal's structure and ground state.", "The gap in r²SCAN+rVV10 is typically 20 to 30% too narrow, by our tests."], "values": {"r²SCAN_gap_without_the_coupling_eV": 4.55, "r²SCAN_gap_with_the_coupling_eV": 4.55, "valence_top_at": "near k = (0.04, 0, 0.46)", "conduction_bottom_at": "Γ", "valence_spin_splitting_meV": 0, "valence_spin_splitting_coefficient_α_eV_Å": 0, "conduction_spin_splitting_meV": 0, "conduction_spin_splitting_coefficient_α_eV_Å": 0}, "structure": {"cell": {"a": 6.319, "b": 20.601, "c": 7.341, "beta": 122.3}, "sites": [["Rb", "4e", 0.0879, 0.0737, 0.3314], ["Rb", "4e", 0.1943, 0.6318, 0.7864], ["C", "4e", 0.4017, 0.2189, 0.1784], ["C", "4e", 0.4719, 0.0729, 0.1253], ["N", "4e", 0.0529, 0.2452, 0.1337], ["N", "4e", 0.1748, 0.2015, 0.6492], ["N", "4e", 0.1924, 0.1933, 0.1521], ["N", "4e", 0.2678, 0.0393, 0.9847], ["N", "4e", 0.2826, 0.5149, 0.593], ["N", "4e", 0.3923, 0.5429, 0.1843], ["N", "4e", 0.3946, 0.6822, 0.287], ["N", "4e", 0.3977, 0.2164, 0.6765], ["N", "4e", 0.4572, 0.6292, 0.4313], ["N", "4e", 0.481, 0.5127, 0.7877], ["H", "4e", 0.2627, 0.7099, 0.2892], ["H", "4e", 0.4125, 0.1421, 0.9139]], "relaxed_in": "r²SCAN+rVV10", "starting_structure": "a measured one from the Crystallography Open Database"}, "ground_state": {"method": "r²SCAN+rVV10", "program": "dft", "energy_above_hull_meV_per_atom": 183, "magnetic_order": "none"}, "notes_on_the_results": {"notes": ["Without the coupling, neither edge is a threefold level that lies clear of the other bands, so no split-off energy is given."]}, "run_times": {"this_property": ["r²SCAN single point, 2 runs (64 atoms): 11 s (12 k-points) and 23 s (60 k-points) on 16 vCPUs (AMD EPYC).", "r²SCAN single point with band energies, 3 runs (64 atoms, 12 k-points): from 11 s (bands at 10 k-points) to 31 s (bands at 48 k-points) on 16 vCPUs (AMD EPYC), summing to 72 s.", "r²SCAN+SOC single point with band energies (64 atoms, 12 k-points, with a search for the band edges over many further k-points): 44 s on 16 vCPUs (AMD EPYC).", "Together these used 40 vCPU-minutes."]}}